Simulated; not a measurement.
{"material": "amorphous SiO₂/largely crystalline HfO₂ with an oxide layer of 50% Ca and 50% La, at 3.6×10¹⁴ cations/cm²", "family": "thinner and thicker dipole layers between amorphous silica and largely crystalline hafnia", "design": {"dopant": "Ca", "codopant": "La", "share": 50, "cations": 4}, "added_cations_1e14_per_cm2": {"Ca": 1.81, "La": 1.81}, "method": "Learned potentials made this structure. NEP89 quenched the two films, and PET-MAD relaxed them, and then, with every mass set to 25 u, melted the middle of the stack at 5000 K, held it at 3200 K for 4.5 ps, cooled it to 1400 K in 9 ps and then to 100 K, and relaxed it. r²SCAN at 500 eV (PAW, Γ point, dipole correction) then relaxed it for up to 12 steps, towards 0.12 eV/Å. Atoms tagged 0 stayed where the potentials put them, and those tagged 2 moved as one body. The undoped stacks' and crystalline oxides' values were calculated beforehand in the DFT code, with the same PAW files. A threshold shift is the vacuum step of a blank, which is the same stack with a layer of HfO₂, less this stack's. The blank's layer has as many cations as this one. What HSE06 adds to the blank is taken from a blank with eight. No cell was tested for whether bonds still join the silica to the hafnia.", "check_against_measurements": "At this dose the method failed its check. With La, Al and Y, mean shifts from the blank were 0.165 V off, where predicting no shift gives 0.166, though the three came out in the measured order. From the stack with no layer, which wasn't the check's zero, they were 0.05 V off. The measured values were interpolated or scaled from other doses, and the other elements and quantities are unchecked at this one. No measured shift was compared for Ca. Measured with La alone, in other stacks: −55 mV for each 10¹⁴/cm² (Suarez-Segovia et al., IEEE Electron Device Letters), and −0.35 V from a cap of unknown dose (Sato et al., VLSI Symposium 2008).", "limits": "There is no silicon channel, gate metal or fixed charge, and the layer was put at the interface by hand. The potentials have no explicit long-range electrostatics. PET-MAD's energies favour large dipoles more than r²SCAN's do, so it probably exaggerates differences between layers. The slab's free faces can set its gap. The melt's height is fixed by an assumed volume for each oxide, which the added thickness mostly repeats.", "note": "This is one small glass. Its step scatters from glass to glass by 0.6 to 1.2 V, depending on the layer, so only the mean of many is a prediction. A state's shares are as the DFT code divides it among the atoms, and another division would give other shares.", "zero_of_the_shifts": "The blank only adds HfO₂ to HfO₂, which should shift nothing, yet its vacuum step lies 0.21 ± 0.05 V from that of the stack with no layer, for an unknown cause. So the zero of these shifts is unsure by about that much, and those from the blank were mostly more negative than the measured ones.", "threshold_shift_of_all_cells_V": {"mean": -0.35, "standard_error": 0.078, "cells": 127, "mean_from_the_stack_with_no_layer": -0.136}, "r2SCAN": {"vacuum_step_hafnia_less_silica_eV": -1.003, "slab_gap_eV": 4.362, "highest_filled_state_shares": {"Si": 0.0, "O": 0.95, "Hf": 0.05, "Ca": 0.0, "La": 0.0}, "lowest_empty_state_shares": {"Si": 0.02, "O": 0.52, "Hf": 0.25, "Ca": 0.06, "La": 0.15}, "threshold_shift_V": -0.343, "largest_force_left_eV_per_angstrom": 0.338, "dopants": {"Ca": {"effective_coordination_number": 3.99, "oxygen_bond_angstrom": 2.334, "share_of_its_oxygens_on_Si": 0.44, "share_of_its_oxygens_on_Hf": 0.78}, "La": {"effective_coordination_number": 4.78, "oxygen_bond_angstrom": 2.397, "share_of_its_oxygens_on_Si": 0.5, "share_of_its_oxygens_on_Hf": 0.5}}, "Si_O_Si_bridges": 42, "oxygens_on_one_Si": 12, "O_O_bonds": 0}, "structure_from_the_learned_potentials": {"cell_angstrom": [10.5, 10.5, 28.0], "elements": "Si O Si O O Si Si O Si O O O O Si O Si O O O O Si O Si O O Si Si Si O O O O Si O O Si O O O Si O O O Si O Si O O O O O O O Si Si O O O O O O O Si Si Si O Si O O Si O O Hf Hf Hf Hf Hf O O O Hf Hf O Hf Hf O O O O O O Hf O O O O O O Hf Hf O Hf O O O O O O Hf O O O Hf O Hf O Hf Hf O O O O O Hf O Hf O O O O O Hf Hf O Hf Hf O O O O O O O O O O Ca La La O O O Ca", "tags": "111100101001000000000101111000010101001010100010101100110001111111110011222122222111221121121212111112121112121222121121221212121221122121112122111111111", "positions_angstrom": [[7.171, 4.775, 9.232], [4.726, 5.405, 11.684], [0.866, 3.512, 15.189], [8.502, 0.775, 15.22], [0.617, 8.298, 5.916], [5.634, 7.336, 8.596], [5.753, 4.121, 11.731], [6.863, 6.361, 9.046], [9.07, 10.023, 14.407], [8.092, 10.269, 7.992], [0.619, 5.64, 6.051], [5.072, 7.935, 9.941], [3.835, 1.949, 5.425], [0.667, 4.243, 6.881], [4.625, 6.351, 7.77], [8.202, 0.136, 6.397], [4.425, 3.103, 7.667], [7.179, 9.641, 5.586], [0.771, 4.534, 8.48], [8.822, 2.155, 8.626], [4.677, 1.736, 8.505], [6.023, 3.964, 10.105], [8.435, 2.931, 7.259], [1.234, 1.729, 9.572], [5.035, 3.258, 12.887], [3.272, 6.05, 11.443], [3.445, 0.321, 10.88], [1.352, 7.004, 6.512], [7.817, 1.752, 6.274], [5.42, 7.312, 5.424], [9.778, 3.491, 6.559], [0.355, 6.358, 10.531], [3.579, 0.453, 6.068], [10.363, 10.376, 10.608], [2.006, 3.444, 6.449], [4.895, 8.331, 11.507], [9.753, 10.49, 5.917], [1.272, 7.04, 8.145], [3.408, 7.608, 11.813], [5.799, 8.831, 5.99], [4.652, 9.937, 11.474], [2.869, 7.014, 5.963], [2.632, 0.842, 12.187], [7.788, 0.97, 9.04], [6.238, 1.427, 8.829], [0.658, 9.84, 6.413], [8.566, 4.51, 10.055], [2.009, 0.063, 5.859], [2.43, 9.926, 9.969], [0.725, 9.852, 8.022], [9.352, 2.264, 11.579], [9.807, 3.975, 15.283], [3.978, 0.544, 7.646], [3.627, 3.347, 6.271], [0.428, 5.907, 12.094], [7.826, 0.474, 10.556], [5.976, 8.555, 7.583], [4.214, 4.76, 5.672], [7.401, 4.099, 7.782], [10.077, 4.51, 12.176], [2.862, 10.258, 16.459], [3.993, 1.632, 10.016], [8.755, 3.82, 11.513], [1.278, 5.894, 9.261], [9.168, 0.592, 11.43], [7.348, 4.168, 12.247], [1.043, 0.143, 9.448], [2.005, 5.396, 12.317], [4.566, 9.791, 5.507], [4.319, 6.324, 6.168], [1.083, 2.639, 16.64], [2.754, 5.649, 9.929], [6.914, 4.532, 21.044], [9.501, 2.779, 22.143], [4.251, 9.781, 22.135], [2.906, 6.446, 15.84], [9.504, 9.778, 22.14], [8.354, 1.032, 22.568], [5.505, 6.28, 20.56], [2.783, 6.281, 20.755], [1.667, 4.532, 21.047], [5.503, 6.085, 18.272], [1.19, 2.544, 13.95], [0.168, 2.918, 18.49], [9.5, 6.277, 22.142], [5.545, 4.534, 22.519], [0.17, 9.651, 14.64], [9.478, 4.493, 18.068], [0.295, 8.034, 22.509], [6.527, 7.877, 18.842], [4.24, 1.513, 18.315], [1.668, 8.032, 21.039], [9.428, 9.586, 17.133], [8.353, 4.532, 22.571], [1.401, 8.167, 18.941], [0.294, 4.527, 22.517], [9.506, 1.261, 18.423], [1.515, 1.002, 18.799], [0.049, 7.636, 15.046], [8.254, 4.612, 16.317], [6.744, 1.032, 18.877], [6.916, 8.026, 21.041], [1.395, 4.554, 18.946], [2.78, 2.784, 20.759], [9.276, 7.659, 18.738], [4.062, 2.265, 15.514], [6.71, 4.554, 18.996], [0.256, 2.774, 20.561], [5.802, 2.838, 18.383], [8.035, 6.278, 20.749], [6.814, 6.339, 16.783], [5.502, 2.79, 20.559], [6.918, 1.032, 21.041], [2.78, 9.782, 20.747], [0.326, 9.814, 18.529], [5.544, 1.033, 22.508], [8.009, 0.779, 17.165], [2.886, 1.608, 16.921], [8.354, 8.024, 22.568], [1.072, 6.856, 16.736], [8.03, 2.783, 20.754], [3.104, 8.035, 22.566], [6.886, 4.503, 14.87], [4.251, 2.783, 22.145], [10.384, 6.871, 13.217], [1.665, 1.031, 21.041], [9.175, 6.536, 16.218], [3.104, 1.03, 22.566], [4.035, 7.187, 17.407], [0.253, 9.783, 20.555], [5.545, 8.032, 22.512], [7.984, 8.016, 17.269], [5.008, 3.901, 14.869], [3.104, 4.535, 22.576], [4.253, 6.282, 22.145], [0.164, 6.27, 18.411], [5.503, 9.777, 20.552], [4.463, 5.794, 14.712], [7.318, 2.754, 16.967], [6.749, 9.662, 16.912], [0.26, 6.277, 20.562], [8.455, 8.532, 14.812], [0.294, 1.026, 22.515], [8.027, 9.779, 20.759], [5.985, 7.914, 12.549], [8.945, 10.388, 12.828], [6.598, 6.877, 14.299], [4.827, 9.619, 18.226], [1.554, 2.75, 11.661], [2.13, 7.806, 14.663], [4.804, 4.318, 17.26], [1.947, 4.72, 15.329], [2.344, 10.058, 14.178]]}, "structure_after_r2SCAN": {"cell_angstrom": [10.5, 10.5, 28.0], "elements": "Si O Si O O Si Si O Si O O O O Si O Si O O O O Si O Si O O Si Si Si O O O O Si O O Si O O O Si O O O Si O Si O O O O O O O Si Si O O O O O O O Si Si Si O Si O O Si O O Hf Hf Hf Hf Hf O O O Hf Hf O Hf Hf O O O O O O Hf O O O O O O Hf Hf O Hf O O O O O O Hf O O O Hf O Hf O Hf Hf O O O O O Hf O Hf O O O O O Hf Hf O Hf Hf O O O O O O O O O O Ca La La O O O Ca", "tags": "111100101001000000000101111000010101001010100010101100110001111111110011222122222111221121121212111112121112121222121121221212121221122121112122111111111", "positions_angstrom": [[7.212, 4.783, 9.231], [4.771, 5.402, 11.61], [1.186, 3.724, 15.094], [8.809, 0.935, 15.156], [0.617, 8.298, 5.916], [5.634, 7.336, 8.596], [5.852, 4.177, 11.745], [6.863, 6.361, 9.046], [9.245, 10.142, 14.326], [8.092, 10.269, 7.992], [0.619, 5.64, 6.051], [5.075, 7.981, 9.917], [3.835, 1.949, 5.425], [0.667, 4.243, 6.881], [4.625, 6.351, 7.77], [8.202, 0.136, 6.397], [4.425, 3.103, 7.667], [7.179, 9.641, 5.586], [0.771, 4.534, 8.48], [8.822, 2.155, 8.626], [4.677, 1.736, 8.505], [6.121, 3.934, 10.132], [8.435, 2.931, 7.259], [1.265, 1.749, 9.48], [5.211, 3.312, 12.926], [3.326, 6.05, 11.394], [3.456, 0.33, 10.857], [1.352, 7.004, 6.512], [7.817, 1.752, 6.274], [5.42, 7.312, 5.424], [9.778, 3.491, 6.559], [0.41, 6.4, 10.53], [3.579, 0.453, 6.068], [10.381, 10.462, 10.594], [2.006, 3.444, 6.449], [4.922, 8.352, 11.492], [9.753, 10.49, 5.917], [1.272, 7.04, 8.145], [3.455, 7.6, 11.774], [5.799, 8.831, 5.99], [4.644, 9.956, 11.496], [2.869, 7.014, 5.963], [2.63, 0.915, 12.12], [7.788, 0.97, 9.04], [6.238, 1.427, 8.829], [0.658, 9.84, 6.413], [8.635, 4.548, 10.014], [2.009, 0.063, 5.859], [2.436, 9.942, 9.955], [0.725, 9.852, 8.022], [9.347, 2.327, 11.574], [10.126, 4.183, 15.195], [3.978, 0.544, 7.646], [3.627, 3.347, 6.271], [0.519, 5.952, 12.091], [7.833, 0.499, 10.551], [5.976, 8.555, 7.583], [4.214, 4.76, 5.672], [7.401, 4.099, 7.782], [10.147, 4.57, 12.156], [2.462, 10.469, 16.667], [3.999, 1.648, 10.01], [8.817, 3.905, 11.494], [1.293, 5.895, 9.252], [9.175, 0.661, 11.406], [7.443, 4.37, 12.231], [1.056, 0.165, 9.424], [2.077, 5.402, 12.284], [4.566, 9.791, 5.507], [4.319, 6.324, 6.168], [1.417, 2.924, 16.575], [2.777, 5.623, 9.895], [7.274, 4.742, 20.937], [9.861, 2.989, 22.036], [4.61, 9.991, 22.028], [3.211, 6.699, 15.672], [9.863, 9.988, 22.033], [8.714, 1.242, 22.461], [5.864, 6.49, 20.452], [3.143, 6.491, 20.648], [2.027, 4.742, 20.939], [5.834, 6.267, 18.143], [1.436, 2.698, 13.88], [0.484, 3.172, 18.422], [9.86, 6.488, 22.035], [5.905, 4.745, 22.412], [0.355, 9.819, 14.385], [9.763, 4.681, 17.999], [0.654, 8.244, 22.402], [6.819, 8.038, 18.715], [4.657, 1.636, 18.116], [2.027, 8.242, 20.932], [9.877, 9.661, 17.037], [8.713, 4.742, 22.463], [1.687, 8.344, 18.834], [0.654, 4.737, 22.409], [9.994, 1.388, 18.264], [1.947, 1.401, 18.791], [0.351, 7.843, 14.986], [8.559, 4.765, 16.244], [7.134, 1.191, 18.791], [7.276, 8.237, 20.933], [1.732, 4.769, 18.832], [3.14, 2.994, 20.652], [9.465, 7.671, 18.662], [4.134, 2.27, 15.375], [7.022, 4.749, 18.866], [0.616, 2.984, 20.453], [6.196, 2.984, 18.302], [8.395, 6.488, 20.642], [7.142, 6.487, 16.652], [5.861, 3.0, 20.452], [7.277, 1.242, 20.934], [3.14, 9.992, 20.64], [0.93, 10.12, 18.238], [5.903, 1.243, 22.4], [8.432, 0.922, 17.108], [3.095, 1.79, 16.952], [8.714, 8.235, 22.461], [1.428, 7.052, 16.617], [8.389, 2.993, 20.647], [3.464, 8.245, 22.459], [7.099, 4.54, 14.871], [4.611, 2.993, 22.038], [10.565, 6.945, 13.227], [2.025, 1.241, 20.934], [9.546, 6.686, 16.151], [3.464, 1.24, 22.459], [4.387, 7.356, 17.235], [0.612, 9.993, 20.448], [5.904, 8.242, 22.404], [8.342, 8.149, 17.151], [5.203, 3.999, 14.912], [3.463, 4.745, 22.469], [4.612, 6.492, 22.038], [0.487, 6.489, 18.308], [5.863, 9.987, 20.445], [4.76, 5.906, 14.608], [7.74, 2.887, 16.937], [7.142, 9.853, 16.851], [0.619, 6.487, 20.455], [8.685, 8.659, 14.817], [0.654, 1.237, 22.407], [8.386, 9.989, 20.651], [6.055, 7.939, 12.488], [8.882, 10.412, 12.768], [6.868, 6.908, 14.159], [5.296, 9.798, 18.182], [1.598, 2.822, 11.536], [2.428, 8.115, 14.569], [5.159, 4.385, 17.107], [2.288, 4.919, 15.188], [2.462, 10.479, 14.184]]}, "run_times": ["melt and quench of 2 cells with the learned potential PET-MAD, 64 runs (153 atoms): 2,078 to 5,791 s each on 4 vCPUs (AMD EPYC, Intel Xeon).", "r²SCAN relaxation, 127 runs (153 atoms): 92 to 796 s each on 16 vCPUs (AMD EPYC, Intel Xeon).", "HSE06 single point, 4 runs (153 atoms): 467 to 1,190 s each on 16 vCPUs (AMD EPYC, Intel Xeon)."]}